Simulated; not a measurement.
{"formula": "Na2CdIrCl8", "space_group": "P2/m", "property": "band gap", "method": {"name": "HSE06, without phonons or spin–orbit coupling", "program": "The DFT code (and the DFT code for the ground state's spin–orbit coupling)", "known_error": "In our one test on a magnet of a 4d or 5d metal HSE06's gap was about 2 eV wider than the measured one, and in 44 magnetic insulators of 3d metals it missed by 0.7 eV on average."}, "notes": ["Whether the gap is direct is judged in the zone of the magnetic cell, which is twice as large as the crystal's primitive cell and folds its bands.", "HSE06 with spin–orbit coupling isn't set up here for magnets.", "Spin–orbit coupling, which is left out, may change this gap.", "An atomic sphere holds only a third to three quarters of a 4d or 5d ion's spin.", "The remaining notes are on the crystal's structure and ground state.", "The ground state's two gaps alone don't show whether spin–orbit coupling has inverted the bands.", "The magnetic orders were compared without spin–orbit coupling, which is strong on Ir, and can change which is lowest.", "r²SCAN+rVV10 can choose the wrong magnetic order, or give one to a crystal that really has none."], "values": {"band_gap_eV": 1.26, "gap_type": "indirect, but nearly direct", "least_direct_gap_eV": 1.28, "band_gap_with_spin_orbit_eV": null, "sizes_of_the_largest_moments_within_atomic_spheres_μB": {"Ir": 0.57}}, "structure": {"cell": {"a": 5.864, "b": 7.9, "c": 6.194, "beta": 92.51}, "sites": [["Na", "2i", 0, 0.2512, 0], ["Cd", "1g", 0.5, 0, 0.5], ["Ir", "1h", 0.5, 0.5, 0.5], ["Cl", "2m", 0.2445, 0, 0.1757], ["Cl", "2n", 0.2793, 0.5, 0.1819], ["Cl", "4o", 0.2724, 0.2869, 0.6391]], "relaxed_in": "r²SCAN+rVV10", "starting_structure": "a calculated one from the Alexandria database"}, "ground_state": {"method": "r²SCAN+rVV10", "program": "The DFT code, and the DFT code for spin–orbit coupling, in r²SCAN's locally collinear form", "energy_above_hull_meV_per_atom": 56, "band_gap_eV": 0.21, "band_gap_with_spin_orbit_eV": 0.4, "magnetic_order": "antiferromagnetic"}, "notes_on_the_results": {"notes": ["The remaining notes are on the crystal's structure and ground state.", "Spin–orbit coupling takes the ground state's largest spin moment from 0.48 to 0.05 μB.", "The two runs' gaps are 0.40 eV with the coupling and 0.23 eV without it. The gap with the coupling is given as it stands, so its difference from the ground state's own gap includes the change of PAW data. The spins' common axis was held where it started, and another may be lower in energy.", "With spin–orbit coupling, Ir's spin density can point many ways within each atom, and r²SCAN has no unique form for that. The run with it takes the locally collinear form, which follows the spin's direction at each point. The gap and Ir's spin can depend strongly on that choice, and on the code. The projected form, which is the DFT code's default and takes only the spin along one axis, tends to give narrower gaps, and the multicollinear form wider ones. None is known to be the most accurate."]}, "run_times": {"this_property": ["HSE06 single point with band energies, 2 runs (24 atoms, 16 k-points, spin-polarised): 60 s (bands at 4 k-points) and 61 s (bands at 5 k-points) on 32 vCPUs (Intel Xeon)."]}}